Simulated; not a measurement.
{"formula": "Y2ZrS5", "space_group": "Pnma", "property": "lattice thermal conductivity", "of": {"temperature_K": 300}, "method": {"name": "the phonons' Boltzmann equation with three-phonon, four-phonon and isotope scattering, and wave-like tunnelling between branches, on forces from r²SCAN", "program": "The DFT code, phono3py 4.13 and FourPhonon 1.3, with our own scripts for the force constants", "known_error": "In our test of r²SCAN near 300 K on 44 crystals that are bonded in three dimensions, it lay typically 13% above single crystals' measured values and 50% above polycrystals', and one in ten was off by a factor of 2."}, "notes": ["The crystal is taken as perfectly ordered, and any mixing of its elements on one kind of site, as in a solid solution, would usually lower the conductivity, and greatly if their masses differ widely.", "The conductivity is a mean over directions, for the perfect lattice as it is at 0 K, whether or not that survives to this temperature.", "The force constants were fitted to the forces in 46 randomly displaced supercells, with Born charges found by perturbation theory with r²SCAN.", "The strongest bonds set the cubic forces' share, which says little of a loosely held atom.", "The carriers' medians are weighted by the heat that each mode carries, and that of the free path needn't be the product of the other two. These medians follow whichever modes still carry the heat, so more scattering can raise them.", "Branches are counted from the lowest at each wavevector.", "The phonons' mesh has 245 wavevectors, and a listed mode's share of the heat is that of all its equivalent wavevectors together. The modes nearest Γ also stand for the longer waves that the mesh misses, so their shares, and those of the lowest frequencies, depend on the mesh.", "Tunnelling between branches is in the conductivity, and is left out of the shares of the heat and of the medians.", "The grains' walls are taken to scatter every phonon. The values by axis within one grain have the bulk crystal's tunnelling.", "An element's sites are numbered in the order in which the structure lists them.", "Wavevectors q are in the reciprocal axes of the conventional cell.", "The remaining notes are on the crystal's structure and ground state.", "The gap in r²SCAN is typically 20 to 30% too narrow, by our tests."], "structure": {"cell": {"a": 11.599, "b": 7.752, "c": 7.267}, "sites": [["Y", "8d", 0.1791, 0.0026, 0.0201], ["Zr", "4c", 0.494, 0.25, 0.0774], ["S", "4c", 0.208, 0.25, 0.3084], ["S", "4c", 0.3186, 0.25, 0.8305], ["S", "4c", 0.497, 0.25, 0.4487], ["S", "8d", 0.0949, 0.0366, 0.6597]], "relaxed_in": "r²SCAN", "starting_structure": "a calculated one from the Materials Project"}, "values": {"conductivity_W_per_m_K": 3.3, "conductivity_by_axis_W_per_m_K": {"a": 2.8, "b": 3.6, "c": 3.5}, "isotopically_pure_conductivity_W_per_m_K": 3.3, "conductivity_in_100_nm_grains_W_per_m_K": 2.3, "conductivity_by_axis_within_one_100_nm_grain_W_per_m_K": {"a": 1.9, "b": 2.5, "c": 2.5}, "frequency_below_which_heat_is_carried_in_100_nm_grains_cm-1": {"50%": 66, "90%": 167}, "percent_of_heat_by_the_lowest_three_branches_in_100_nm_grains": 58, "lattice_thermal_diffusivity_mm2_per_s": 1.8, "isochoric_heat_capacity_MJ_per_m3_K": 1.85, "heat_carriers": {"median_free_path_nm": 32, "median_speed_km_per_s": 3.1, "median_lifetime_ps": 10, "percent_of_heat_capacity_that_carries_half_the_heat": 0.63}, "frequency_below_which_heat_is_carried_cm-1": {"50%": 50, "90%": 141}, "percent_of_heat_by_frequency_cm-1": {"0 to 20": 4, "20 to 40": 32, "40 to 60": 22, "60 to 80": 17, "80 to 100": 6, "100 to 120": 5, "120 to 140": 4, "140 to 160": 3, "160 to 180": 2, "180 to 200": 1, "over 200": 5}, "percent_of_heat_by_branch": {"1": 24, "2": 23, "3": 24, "4": 3, "5": 3, "6": 1, "7 to 96": 22}, "modes_that_carry_the_most_heat": [{"branch": 3, "at": "q = (0, 1/7, 0)", "equivalent_wavevectors": 2, "frequency_cm-1": 38, "speed_km_per_s": 6.1, "lifetime_ps": 40, "percent_of_heat": 4.8}, {"branch": 3, "at": "q = (1/5, 0, 0)", "equivalent_wavevectors": 2, "frequency_cm-1": 31, "speed_km_per_s": 5.2, "lifetime_ps": 41, "percent_of_heat": 3.3}, {"branch": 3, "at": "q = (0, 0, 1/7)", "equivalent_wavevectors": 2, "frequency_cm-1": 38, "speed_km_per_s": 5.7, "lifetime_ps": 23, "percent_of_heat": 2.6}, {"branch": 3, "at": "q = (1/5, 0, 1/7)", "equivalent_wavevectors": 4, "frequency_cm-1": 50, "speed_km_per_s": 5.2, "lifetime_ps": 16, "percent_of_heat": 2.5}, {"branch": 2, "at": "q = (1/5, 1/7, 1/7)", "equivalent_wavevectors": 8, "frequency_cm-1": 36, "speed_km_per_s": 3.3, "lifetime_ps": 22, "percent_of_heat": 2.4}, {"branch": 2, "at": "q = (1/5, 0, 0)", "equivalent_wavevectors": 2, "frequency_cm-1": 20, "speed_km_per_s": 3.4, "lifetime_ps": 69, "percent_of_heat": 2.4}, {"branch": 3, "at": "q = (1/5, 1/7, 0)", "equivalent_wavevectors": 4, "frequency_cm-1": 50, "speed_km_per_s": 5.7, "lifetime_ps": 13, "percent_of_heat": 2.4}, {"branch": 1, "at": "q = (0, 0, 1/7)", "equivalent_wavevectors": 2, "frequency_cm-1": 22, "speed_km_per_s": 3.3, "lifetime_ps": 57, "percent_of_heat": 2.2}], "heat_capacity_weighted_anharmonic_linewidth_percent_of_frequency": 1.7, "cubic_forces_at_classical_thermal_displacements_percent_of_harmonic": 16, "four_phonon_percent_of_heat_carrying_phonons_scattering": 3, "tunnelling_percent_of_conductivity": 11}, "ground_state": {"method": "r²SCAN", "program": "dft", "energy_above_hull_meV_per_atom": 0, "magnetic_order": "none"}, "notes_on_the_results": {"notes": ["The conductivity would be 3% higher without four-phonon scattering, and unchanged in the relaxation-time approximation.", "Our own correction for the longest sound waves, which phono3py's mesh samples poorly, gives 14% of the conductivity.", "Tunnelling isn't calculated again for the mean values without four-phonon scattering, with one isotope of each element and in grains, but is held at 0.35 W/(m K).", "By the fitted force constants, the lowest optical mode at Γ is 75 cm⁻¹, with 73% of its kinetic energy on Y and 23% on S; and the lowest mode of the waves that double the cell, at q = (1/2, 0, 0), is 45 cm⁻¹, moving the atoms mostly along b, with 46% of its kinetic energy on Y, 34% on S (13% on S4) and 20% on Zr.", "A separate calculation of its harmonic spectrum, by frozen waves, found no imaginary mode at its own wavevectors."]}, "run_times": {"this_property": ["Drawing of randomly displaced supercells: 2 s on 4 vCPUs (Intel Xeon).", "r²SCAN single point, 50 runs: from 18 s (96 atoms, 4 k-points) to 90 s (160 atoms, 6 k-points) on 16 vCPUs (AMD EPYC), summing to 36 min.", "r²SCAN DFPT permittivity and Born charges with their ground state (32 atoms, 24 k-points, further k-points of its own for the field's response): 1.8 min on 16 vCPUs (AMD EPYC).", "phono3py and FourPhonon, phonon Boltzmann transport with three-phonon scattering and randomly sampled four-phonon processes, after a fit of force constants to given forces (32 atoms, 245 three-phonon q-points): 7.2 min on 16 vCPUs (Intel Xeon).", "Together these used 12 vCPU-hours."]}}